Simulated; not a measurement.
{"formula": "Mg2GeSiN4", "space_group": "Pmn2_1", "property": "point defect", "of": {"defect": "C on N's site", "site": ["N", "4b", 0.2395, 0.8121, 0.0858]}, "method": {"name": "DD-RSH-CAM supercell at one k-point, with the atoms held where r²SCAN left them after a search in PBEsol, and corrected for its size", "program": "VASP 6.6.1, with our DFT code for the band gap and the permittivities, and pydefect 0.10.1 for the correction", "known_error": "Four deep acceptors' levels were 0.4 to 1.2 eV deeper than measured."}, "notes": ["Only the nearest neighbours are listed, so longer bonds may be left out.", "The remaining notes are on the crystal's structure and ground state.", "The gap in r²SCAN is typically 20 to 30% too narrow, by our tests."], "caution": "Some of these results are doubtful; see the notes after them.", "structure": {"cell": {"a": 6.137, "b": 5.701, "c": 5.083}, "sites": [["Mg", "4b", 0.2497, 0.1688, 0], ["Ge", "2a", 0, 0.3494, 0.4904], ["Si", "2a", 0, 0.657, 0.99], ["N", "2a", 0, 0.377, 0.1261], ["N", "2a", 0, 0.6393, 0.6487], ["N", "4b", 0.2395, 0.8121, 0.0858]], "relaxed_in": "r²SCAN", "starting_structure": "a calculated one from the Alexandria database"}, "values": {"host_band_gap_eV": 4.82, "stable_charges": null, "transition_levels": [{"charges": "+1/0", "above_valence_band_eV": null, "below_conduction_band_eV": null}, {"charges": "0/-1", "above_valence_band_eV": 2.41, "below_conduction_band_eV": 2.41}]}, "ground_state": {"method": "r²SCAN", "program": "our DFT code", "energy_above_hull_meV_per_atom": 55, "magnetic_order": "none"}, "notes_on_the_results": {"notes": ["Charges from +1 to −1 were calculated, in a supercell of 64 atoms whose images lie 9.8 Å apart. There, at one mean-value k-point, away from Γ, VASP relaxed eleven defect structures with PBEsol, and then, with r²SCAN, the best at each charge that the defect held. A relaxation stops, often at its first step in the second functional, once it is predicted to gain under 4 meV more in the first or 8 meV in the second, and that gain is counted. One that runs out of steps may have up to 50 meV left. The size correction (after Kumagai and Oba) uses a static permittivity of 7.2 to 9.1 by axis. Of three sites it is on the one that is lowest at a charge of −1, by 0.52 and 0.61 eV in PBEsol. Its other charges were started only there, and on another site its levels may differ.", "VASP then ran DD-RSH-CAM on three of the defect's structures and on the perfect cell, with the atoms held. Those are the states that were stable in r²SCAN or might become so, and the hybrid hasn't tested any other charge. The valence-band top is the perfect cell's highest level, moved by r²SCAN's step from its k-point to the true top, and the gap of 4.8 eV is DD-RSH-CAM's by our DFT code. DD-RSH-CAM's share of exact exchange falls from 100% at short range to 23% at long range, which is the inverse of the crystal's electronic permittivity, and is half way between at 0.3 Å.", "The study in r²SCAN has these doubts. At a charge of +1, but for the move of the valence-band top to HSE06's, holes are bound hardly more deeply than in the perfect crystal, if at all, and may lie on the host. So that charge isn't counted. Whether a charge more positive than 0 is stable isn't known, since that turns on an energy that this method can't give. The hybrid ran only on its structures, so a level beside a charge of +1 isn't settled here either.", "As the Fermi level rises through the gap, the defect's charge seems to go from +1 to 0, then −1. (+1/0) isn't settled, and came out 0.31 eV above the valence-band top and 4.51 eV below the conduction-band bottom. (0/−1) lies 2.41 eV above the valence-band top and 2.41 eV below the conduction-band bottom.", "Counting from the valence-band top, the study from r²SCAN's energies, in HSE06's gap of 4.0 eV, has (+1/0) at 0.17 eV; (0/−1) at 1.85 eV. That puts (+1/0) 3.80 eV and (0/−1) 2.12 eV below HSE06's conduction-band bottom. Not all of that study's levels are settled.", "At a charge of −1, it has 1 Si at 1.81 Å, 1 Ge at 1.89 Å and 2 Mg at 2.08 to 2.12 Å, where N had 1 Si at 1.78 Å, 1 Ge at 1.91 Å and 2 Mg at 2.08 to 2.11 Å. At a charge of 0, with one unpaired electron and 62% of the atoms' spin on one C, it has 1 Si at 1.85 Å, 1 Ge at 1.94 Å and 2 Mg at 2.13 to 2.22 Å, where N had 1 Si at 1.78 Å, 1 Ge at 1.91 Å and 2 Mg at 2.08 to 2.11 Å. At a charge of +1, it has 1 Si at 1.85 Å, 1 Ge at 1.96 Å and 2 Mg at 2.15 to 2.35 Å, where N had 1 Si at 1.78 Å, 1 Ge at 1.91 Å and 2 Mg at 2.08 to 2.11 Å.", "At a charge of +1, DD-RSH-CAM leaves a force of 1.2 eV/Å, net of any in the perfect cell, on an atom, so that state might gain up to some tenths of an eV by relaxing."]}, "run_times": {"this_property": ["Our DFT code, r²SCAN DFPT permittivity and Born charges with their ground state (16 atoms, 54 k-points, further k-points of its own for the field's response): 25 s on 16 vCPUs (AMD EPYC).", "Our DFT code, RPA@r²SCAN dielectric matrix at one q-point with its ground state (16 atoms, 2 k-points, 742 empty bands, 150 eV screening cutoff): 12 s on 16 vCPUs (Intel Xeon).", "Our DFT code, DD-RSH-CAM single point (16 atoms, 36 k-points): 23 s on 16 vCPUs (AMD EPYC).", "Our DFT code, r²SCAN single point (16 atoms, 54 k-points): 10 s on 4 vCPUs (Intel Xeon 6975P-C).", "Our DFT code, HSE06 single point (16 atoms, 36 k-points): 36 s on 16 vCPUs (Intel Xeon).", "Our DFT code, r²SCAN single point with band energies (16 atoms, 108 k-points, bands at 4 k-points): 10 s on 4 vCPUs (AMD EPYC 9R45).", "Our DFT code, r²SCAN DFPT Γ-point phonons, permittivity and Born charges with their ground state (16 atoms, 54 k-points, further k-points of its own for the field's response): 78 s on 4 vCPUs (AMD EPYC 9R45).", "pydefect, finite-size charge corrections, 13 runs: 2 to 3 s each on 4 vCPUs, summing to 31 s.", "Its runs, timed or not, include those on the perfect crystal, and the semilocal search for the defect's structures."]}}